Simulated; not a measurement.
{"title": "F• breaking the Si–Si back bond of (*Si)₂(*SiF)SiF, on Si(100)-(2×1), with one F on each dimer atom (doped with As)", "sort": "a radical's attack on a back bond", "process": "chemical etching, by neutral molecules or atoms in a vacuum, with no ions, light or solvent", "equation": "(*Si)₂(*SiF)SiF + F(g) → (*Si)(*SiF)SiF₂ + *Si", "notation": "A star marks an atom that is bound to the rest of the solid, a dot a dangling bond, and (g) one molecule or atom in the gas.", "surface": "Si(100)-(2×1), with one F on each dimer atom. As took the place of one Si atom below the surface, two bonds from the reacting atom. The cell is neutral.", "molecules": ["F, fluorine atom"], "series": [{"series": "A radical breaks one of a surface atom's bonds (the etchant: F; the surface: Si(100)-(2×1), with one F on each dimer atom; the site: 1; the atom's end groups: F; the atom's bonds to the solid: 3; the atom that the radical attacks: the reacting one; the dopant: As; the kind of bond: one to the solid)", "what_changes": "the bond", "here": "to *Si (a back bond)"}, {"series": "A radical breaks one of a surface atom's bonds (the etchant: F; the surface: Si(100)-(2×1), with one F on each dimer atom; the site: 1; the bond: to *Si (a back bond); the atom's end groups: F; the atom's bonds to the solid: 3; the atom that the radical attacks: the reacting one)", "what_changes": "the dopant", "here": "As"}, {"series": "A radical breaks one of a surface atom's bonds (the etchant: X; the surface: Si(100)-(2×1), with one X on each dimer atom; the site: 1; the bond: to *Si (a back bond); the atom's end groups: X; the atom's bonds to the solid: 3; the atom that the radical attacks: the reacting one; the dopant: As)", "what_changes": "the halogen X", "here": "F"}], "method": {"slab": "The slab was cut from the bulk crystal, with 7 atomic layers and an H-capped back. The lowest 2 layers and their H are held. For this record DFT relaxed all but the 32 held atoms of the slab's 80 (Si₅₅AsH₁₆F₈), in a periodic cell of 10.87 by 10.87 Å at 90° (1.18 nm²) that is 25 Å high.", "dft": "Plane-wave PAW DFT, with a cutoff of 570 eV (around which the plane waves fade out), a 2×2 mesh of k-points shifted from Γ by 0.5 and 0.5 of a step, Gaussian smearing of 0.01 eV and a dipole correction. Each gas is one molecule in a box, at the same cutoff. Structures were converged on r²SCAN+rVV10's own forces, to 0.03 eV/Å unless a doubt says otherwise, by our optimiser, in which a learned potential only chooses the next point. Each energy is then a single point with a search for lower electronic states, magnetic ones included. The values in HSE06-D3(BJ), rev-vdW-DF2 and RPBE are such single points on r²SCAN+rVV10's structures, and not those methods' own minima or saddles. RPBE has no dispersion term, so can put a state that dispersion binds, as it does a large adsorbed molecule, far too high.", "search": "Paths were searched with the potential PET-MAD (PET-MAD-S 1.6, learned from r²SCAN without spin), with D3(BJ) added. From 2 choices of reacting atoms it relaxed 126 poses with the bonds half made, tried to climb from 12 of them to saddles, and drove the bonds from 26 other starts, and found 29 paths, repeats included. 6 of the lowest paths were then tried in DFT. The record gives one that runs downhill from the gas if there is one, and otherwise the lowest, preferring those without side reactions. Each saddle has a negative curvature in DFT, and was followed down on both sides. A lower path, or another reaction altogether, may exist. Any barrier between the gas and the path's start wasn't searched for in DFT. Beside those counts, a second search from 25 new starts, with another learned potential, offered DFT no further path. Paths that begin after some other reaction were refused. The lowest product was also sought by a second search, from new starts. Products with no other broken bond were also sought from every side of the bond. In a further try DFT led the etchant to the bond along 5 open lines, which PET-MAD had helped to choose. On a line, one of the etchant's atoms was held near points 0.2 Å apart while the rest relaxed roughly, and was then let go. Saddles were sought freely from the humps of any line that ended as asked. Of 5 starts, 3 gave the step's new bonds with no other change, and 2 took the etchant to another atom or bond. DFT then repeated 2 refused starts, from this try or the earlier searches, with the same step at any atom that is equivalent by symmetry now counting. That gave no whole path that could be used.", "warnings": "The optimiser's points go through the program's interface for dynamics, which can warn of a trajectory's energy whenever the search jumps to an unrelated structure. A real change of electronic state at a given structure shows against its single point, and is then listed as a doubt."}, "known_errors": ["For five abstractions of H from silanes and germane by H or Br atoms in the gas, whose measured activation energies are 0.03 to 0.22 eV, r²SCAN+rVV10 and HSE06-D3(BJ) gave no barrier, and CCSD(T) on r²SCAN+rVV10's paths was 67% too low, so all missed our mark. The highest step of one atom's removal didn't predict the measured activation energies of eight whole etches of Si and SiO₂, and missed our mark. Three of those, all by halogens or their atoms, had a stage for which no path to a stable product was found, and the other five were off by 0.8 eV on average (about 80%).", "In a random 44 steps with a whole barrier, a harder search from another seed moved that by a mean 0.04 eV (3%), and lowered no highest saddle by over 0.05 eV, but in two it found only a barrier 0.3 or 0.5 eV (5 or 48%) higher. Of eight with a partial or stray path, it lowered one by 1.05 eV (75% of those barriers' mean). Of 11 with no barrier, it gave a saddle in one. ", "Energies are electronic ones, extrapolated to no smearing, with no zero-point, thermal or entropy terms and no spin–orbit coupling. They hold for this slab and coverage, and the slab's size wasn't varied for this case.", "One dopant atom in so small a slab is very heavy doping (about 2% of its Si atoms), with no depletion layer. Where its carrier leaves the band for the reacting site, the k-mesh is coarse: in the DFT code a finer one lowered two such barriers on B-doped Si by 0.09 eV (6%)."], "doubts": ["Semilocal DFT spreads an unpaired electron too widely, which usually lowers a radical's barriers, and can remove them.", "Some of these results are doubtful; see the notes after them."], "reacting_bonds": {"mechanism_searched": "The radical binds to the reacting Si atom, and the bond parts. An attack on the bond's other atom is another step.", "site_and_mechanism": "directly", "bonds_to_form": ["Si49–F81"], "bonds_to_break": ["Si49–Si48"]}, "outcome": "No stable product was found. The atoms had to be dragged into the product's bonding, and fell out of it when they were let go. Any saddle among the states only leads to an intermediate on the way. The etchant first binds elsewhere (Si56–F81), so the path starts from there.", "values": [{"quantity": "barrier", "definition": "The step has no stable product, and so no barrier.", "eV": null}], "notes": ["No rate is given, since the barrier or the vibrations that were calculated don't support one."], "states": {"about": "All of these are r²SCAN+rVV10's, unless a key names another method. An atom's number is its place in the cell, and a bonded neighbour is any atom within about 1.3 times the sum of the covalent radii, which at a saddle can be a mere contact. Energies count from the surface before the step, with any arriving gas far away. An imaginary wavenumber is from DFT's curvature along a direction that the optimiser's model gave, so its size is a lower limit. Bader's charges are left out where their basins were doubtful, and on a slab with covalent bonds between like atoms, where their signs can mislead. Löwdin's are on another scale, and are too positive by the electrons that their orbitals miss, as their mean shows. Atoms' moments are Hirshfeld's. A slab's gap and edges are those of the whole thin slab at its k-points, surface states and underside included, so they aren't the material's own. Those points omit Γ, so they can overstate even the slab's gap, and serve only to compare states. The dipole is the whole cell's, and is positive where its positive end is on top.", "in_order": [{"state": "the surface before the step", "is": "a minimum", "lengths_Å": {"Si49–Si48": 2.34}, "bonded_neighbours_Å": {"Si48": "Si49 2.34, Si36 2.34, Si56 2.35, Si33 2.36", "Si49": "F73 1.60, Si48 2.34, Si41 2.35, Si52 2.40"}, "loewdin_charges_e": {"Si48": -0.06, "Si49": 0.68, "mean of all atoms": 0.05}, "gap_eV": {"r²SCAN+rVV10": 0.0, "HSE06-D3(BJ)": 0.0}, "dipole_e_Å": -1.09}, {"state": "the arriving gas", "is": "an atom of F", "bonded_neighbours_Å": {"F81": "none"}, "loewdin_charges_e": {"F81": 0.0, "mean of all atoms": 0.0}, "moments_muB": {"molecule": 1.0, "F81": 1.0}}, {"state": "the path's start", "is": "a minimum", "energy_eV": -4.37, "lengths_Å": {"Si49–F81": 2.87, "Si49–Si48": 2.35}, "bonded_neighbours_Å": {"Si48": "Si49 2.35, Si36 2.36, Si33 2.36, Si56 2.39", "Si49": "F73 1.60, Si48 2.35, Si41 2.36, Si52 2.42", "F81": "Si56 1.67"}, "loewdin_charges_e": {"Si48": -0.07, "Si49": 0.71, "F81": -0.5, "mean of all atoms": 0.05}, "gap_eV": {"r²SCAN+rVV10": 0.9, "HSE06-D3(BJ)": 1.31}, "dipole_e_Å": -1.28, "other_bonds_since_the_reactants": "Si56–F81 formed"}, {"state": "the saddle", "is": "a saddle", "energy_eV": -4.08, "lengths_Å": {"Si49–F81": 2.04, "Si49–Si48": 2.34}, "angles_deg": {"Si48–Si49–F81": 76}, "imaginary_wavenumber_per_cm": 235, "bonded_neighbours_Å": {"Si48": "Si33 2.34, Si49 2.34, Si56 2.35, Si36 2.35", "Si49": "F73 1.60, F81 2.04, Si48 2.34, Si52 2.41, Si41 2.49", "F81": "Si56 1.99, Si49 2.04"}, "loewdin_charges_e": {"Si48": -0.06, "Si49": 0.86, "F81": -0.49, "mean of all atoms": 0.05}, "gap_eV": {"r²SCAN+rVV10": 1.1, "HSE06-D3(BJ)": 1.53}, "dipole_e_Å": -1.26, "other_bonds_since_the_reactants": "Si56–F81 formed"}, {"state": "intermediate 1", "is": "a minimum", "energy_eV": -4.51, "lengths_Å": {"Si49–F81": 1.66, "Si49–Si48": 2.38}, "bonded_neighbours_Å": {"Si48": "Si56 2.35, Si36 2.36, Si33 2.37, Si49 2.38", "Si49": "F73 1.61, F81 1.66, Si48 2.38, Si52 2.42, Si41 2.63", "F81": "Si49 1.66"}, "loewdin_charges_e": {"Si48": -0.07, "Si49": 1.06, "F81": -0.49, "mean of all atoms": 0.05}, "gap_eV": {"r²SCAN+rVV10": 1.03, "HSE06-D3(BJ)": 1.46}, "dipole_e_Å": -1.27}, {"state": "the path's end", "is": "no minimum, but the point to which the atoms were dragged", "energy_eV": -4.26, "lengths_Å": {"Si49–F81": 1.59, "Si49–Si48": 3.01}}]}, "structures": {"about": "Positions in Å of the reacting groups and the atoms that hold them, with the vacuum along +z. The minima and saddles are r²SCAN+rVV10's. The slab is periodic in its plane, so two bonded atoms may be printed a cell apart.", "the path's start": "Si33 0.00 5.42 12.47; Si36 2.69 2.72 12.32; Si41 4.15 6.78 13.71; Si48 1.38 4.03 13.78; Si49 3.21 4.97 14.91; Si52 4.89 3.23 14.94; Si56 0.77 2.33 15.34; F73 2.90 5.52 16.38; F81 1.98 2.83 16.37", "the saddle": "Si33 -0.02 5.46 12.41; Si36 2.71 2.71 12.30; Si41 4.06 6.67 13.83; Si48 1.36 4.06 13.67; Si49 3.10 4.74 15.08; Si52 4.94 3.20 14.94; Si56 0.71 2.34 15.12; F73 2.85 5.54 16.44; F81 2.29 3.14 16.04"}, "notes_on_the_results": {"doubts": ["Another proposed path, which might be lower, came to nothing in DFT. The etchant had already reacted where the path began.", "One of the potential's lowest adsorbed complexes reacted as DFT relaxed it, by this step or another, so there may be a way with no barrier."]}, "run_times": ["r²SCAN+rVV10 relaxation, with the learned potential PET-MAD choosing the steps, 6 runs (80 to 81 atoms): 131 to 1,242 s each on 16 vCPUs (AMD EPYC, Intel Xeon).", "r²SCAN+rVV10 single point, with a search for lower electronic states, 10 runs (80 to 81 atoms): 76 to 677 s each on 16 vCPUs (AMD EPYC, Intel Xeon).", "search for the step's paths with the learned potential PET-MAD and D3(BJ) (81 atoms): 3,128 s on 16 vCPUs (AMD EPYC).", "starts for a second search with the learned potential PET-MAD and D3(BJ) (81 atoms): 150 s on 8 vCPUs (AMD EPYC).", "searches for saddles and their ends with a learned potential, and not DFT (81 atoms): 51 s on one shared H100.", "r²SCAN+rVV10 relaxation of a molecule in the DFT code, with the learned potential PET-MAD choosing the steps (1 atoms): 19 s on 8 vCPUs (AMD EPYC).", "r²SCAN+rVV10 single point of a molecule in the DFT code, with a search for lower electronic states (1 atoms): 22 s on 8 vCPUs (AMD EPYC).", "r²SCAN+rVV10 search for saddles and their ends in the DFT code, with the learned potential PET-MAD choosing the steps, 3 runs (81 atoms): 1,220 to 8,820 s each on 16 vCPUs (AMD EPYC, Intel Xeon).", "search for the lowest product with the learned potential PET-MAD and D3(BJ) (81 atoms): 165 s on 16 vCPUs (AMD EPYC).", "first guesses at the step's saddles with the learned potential PET-MAD and D3(BJ) (81 atoms): 186 s on 16 vCPUs (AMD EPYC).", "relaxations with a learned potential, and not DFT (81 atoms): 21 s on one shared H100.", "rev-vdW-DF2 single point of a molecule in the DFT code, with a search for lower electronic states (1 atoms): 17 s on 8 vCPUs (AMD EPYC).", "RPBE single point of a molecule in the DFT code, with a search for lower electronic states (1 atoms): 8 s on 8 vCPUs (AMD EPYC).", "HSE06-D3(BJ) single point of a molecule in the DFT code, with a search for lower electronic states (1 atoms): 10 s on 8 vCPUs (AMD EPYC).", "rev-vdW-DF2 single point, with a search for lower electronic states (80 atoms): 130 s on 16 vCPUs (Intel Xeon).", "RPBE single point, with a search for lower electronic states (80 atoms): 135 s on 16 vCPUs (Intel Xeon).", "HSE06-D3(BJ) single point, with a search for lower electronic states (80 atoms): 18 s on one H100.", "rev-vdW-DF2 single points on 3 structures in the DFT code, with a search for lower electronic states (81 atoms): 281 s on 16 vCPUs (Intel Xeon).", "RPBE single points on 3 structures in the DFT code, with a search for lower electronic states (81 atoms): 275 s on 16 vCPUs (Intel Xeon).", "HSE06-D3(BJ) single points on 3 structures in the DFT code, with a search for lower electronic states (81 atoms): 45 s on one H100.", "r²SCAN+rVV10 force constants by finite differences in the DFT code (1 atoms): 24 s on 8 vCPUs (AMD EPYC).", "r²SCAN+rVV10 force constants by finite differences in the DFT code, 4 runs (80 to 81 atoms): 428 to 1,690 s each on 16 vCPUs (AMD EPYC, Intel Xeon, Intel Xeon 6975P-C).", "search for open lines to the bond with the learned potential PET-MAD and D3(BJ) (81 atoms): 767 s on 16 vCPUs (AMD EPYC).", "r²SCAN+rVV10 search for a direct attack in the DFT code, with the learned potential PET-MAD choosing the steps, 7 runs (81 atoms): 1,060 to 4,108 s each on 16 vCPUs (AMD EPYC, Intel Xeon).", "search for an intact product with the learned potential PET-MAD and D3(BJ) (81 atoms): 180 s on 16 vCPUs (AMD EPYC)."]}